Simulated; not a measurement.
{"formula": "Rb2CoPt2Se4", "space_group": "C2/m", "property": "electric field gradients and quadrupole couplings", "method": {"name": "r²SCAN+rVV10", "program": "dft", "known_error": "In our tests on 74 crystals, none a known magnet or with a U, 83 quadrupole couplings lay typically 10% from the measured ones, but small ones can be far off, and in four salts with nearly degenerate d orbitals Fe's Mössbauer splittings were mostly 1.6 to 3 times too large."}, "notes": ["The gradients are for atoms at rest. Vzz is the tensor's principal value of largest size. A coupling is the size of eQVzz/h, for the isotope's tabulated quadrupole moment Q (Stone, IAEA, INDC(NDS)-0833, 2021). A site's number counts its element's sites in the structure's order.", "Spin–orbit coupling is left out, which can move the gradients at and beside Pt. In our tests it moved some heavy elements' by next to nothing, and Bi's in Bi₂Se₃ by over half.", "The gradients are those of the magnetic state, whose order, uneven filling of the orbitals or slight distortion can give a site a gradient or an asymmetry that the structure's symmetry forbids. Where it makes a site's atoms differ, the largest is given. An NQR line leaves out the hyperfine field of that order, which would split it.", "The remaining notes are on the crystal's structure and ground state.", "r²SCAN's large moments can open a gap in a chalcogenide or pnictide of Fe, Co or Ni that is really a metal, as FeSe is, though a real gap may also be over twice as wide.", "r²SCAN+rVV10 can choose the wrong magnetic order, or give one to a crystal that really has none."], "caution": "Some of these results are doubtful; see the notes after them.", "values": {"sites": {"Rb": {"Vzz_1e21_V_per_m2": -3.81, "asymmetry": 0.09, "isotope": "87Rb", "quadrupole_coupling_size_MHz": 12.3, "highest_NQR_line_MHz": 6.16}, "Co": {"Vzz_1e21_V_per_m2": 10.4, "asymmetry": 0.43, "Vzz_axis": "at 49° to its shortest bond (to Se)", "isotope": "59Co", "quadrupole_coupling_size_MHz": 106, "highest_NQR_line_MHz": 22.3}, "Pt1": {"Vzz_1e21_V_per_m2": null}, "Pt2": {"Vzz_1e21_V_per_m2": null}, "Se": {"Vzz_1e21_V_per_m2": -12.3, "asymmetry": 0.81}}}, "structure": {"cell": {"a": 6.663, "b": 13.599, "c": 5.996, "beta": 119.73}, "sites": [["Rb", "4g", 0, 0.3506, 0], ["Co", "2a", 0, 0, 0], ["Pt", "2c", 0, 0, 0.5], ["Pt", "2d", 0, 0.5, 0.5], ["Se", "8j", 0.1752, 0.1173, 0.3318]], "relaxed_in": "r²SCAN+rVV10", "starting_structure": "a calculated one, made by putting other elements into a structure from the Materials Project or the Crystallography Open Database and relaxing it with the learned potential PET-OMat"}, "ground_state": {"method": "r²SCAN+rVV10", "program": "dft", "energy_above_hull_meV_per_atom": 48, "magnetic_order": "antiferromagnetic"}, "notes_on_the_results": {"notes": ["In 10²¹ V/m², Vzz comes out as −8.62 (asymmetry 0.60) at Pt1 and −8.57 (asymmetry 0.64) at Pt2. That isn't given as a value, since it's what is left of large parts that cancel, on which our codes have disagreed.", "By Löwdin's projections, Co's d orbitals hold 7.82 electrons, and dxy + dx²−y² − (dxz + dyz)/2 − dz² is +0.48, with z along the axis of Vzz. These counts move charge from anions to cations, so they compare only between sites with like neighbours, and to about 0.03 electron. A positive imbalance makes Vzz more positive, but uneven p orbitals, which aren't counted, often outweigh it.", "Where the asymmetry is near 1, Vzz's sign and axis say little.", "The remaining notes are on the crystal's structure and ground state.", "The crystal's relaxation began in space group Fmmm with 9 atoms in the primitive cell, and didn't keep that symmetry."]}, "run_times": {"this_property": ["r²SCAN+rVV10 single point with electric field gradients (18 atoms, 108 k-points, spin-polarised): 2.0 min on 16 vCPUs (Intel Xeon).", "r²SCAN+rVV10 single point (18 atoms, 108 k-points, spin-polarised): 1.9 min on 16 vCPUs (Intel Xeon).", "Together these used 63 vCPU-minutes."]}}